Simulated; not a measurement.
{"formula": "Cs4CaHg3F12", "space_group": "Im-3m", "property": "relaxed structure and formation energy", "method": {"name": "r²SCAN", "program": "dft", "known_error": "On oxides and halides in our tests, it missed measured formation enthalpies by 0.07 eV per atom and volumes by 1% on average. Its competing phases and elements may have used any of our builds. Put on one zero, their energies agreed within 0.13 meV per atom in nine of ten, but about one magnetic run in fifty ended in another state."}, "notes": ["A learned potential took the relaxation's first steps, and DFT finished it. No distortion of lower symmetry was looked for, except any that an order of spins or orbitals brings, so the crystal may be unstable against one.", "The values with spin–orbit coupling rest on a further run, with no atom moved. All the others leave it out.", "The hull is built from a list of measured and predicted phases of these elements, in the same method. Most of those were relaxed by a learned potential and then loosely by DFT, which in a few left the potential's cell as it was.", "A label such as F1 counts that element's sites, in the structure's order.", "The formation energy is relative to bcc Cs, fcc Ca, solid Hg and F₂ molecules.", "Our list of phases has no other structure of this formula, so none was compared.", "The gap of a halide in r²SCAN is typically 25 to 35% too narrow, by our tests.", "With spin–orbit coupling a gap in r²SCAN is usually too narrow, so it needn't be nearer the real one than the gap without."], "caution": "Some of these results are doubtful; see the notes after them.", "structure": {"cell": {"a": 9.136}, "sites": [["Cs", "8c", 0.25, 0.25, 0.25], ["Ca", "2a", 0, 0, 0], ["Hg", "6b", 0, 0.5, 0.5], ["F", "12d", 0.25, 0, 0.5], ["F", "12e", 0.246, 0, 0]], "relaxed_in": "r²SCAN", "before_relaxation": {"source": "a calculated one from the Alexandria database", "space_group": "Im-3m", "cell": {"a": 9.292}, "sites": [["Cs", "8c", 0.25, 0.25, 0.25], ["Ca", "2a", 0, 0, 0], ["Hg", "6b", 0, 0.5, 0.5], ["F", "12d", 0.25, 0, 0.5], ["F", "12e", 0.2454, 0, 0]]}}, "values": {"formation_energy_eV_per_atom": -2.587, "energy_above_hull_meV_per_atom": 0, "cohesive_energy_eV_per_atom": 3.42, "band_gap_eV": 2.03, "density_g_per_cm3": 6.1, "volume_Å3_per_atom": 19.06, "magnetic_order": "none", "formation_energy_with_spin_orbit_eV_per_atom": -2.578, "band_gap_with_spin_orbit_eV": 1.92, "dimensions_of_bonding": 3, "is_polar": false, "nearest_neighbours_Å": {"Ca–F": 2.25, "Hg–F": 2.28, "Cs–F": 3.23}, "neighbours": {"Cs": "12 F at 3.23 Å [CsF₁₂ cuboctahedron]", "Ca": "6 F at 2.25 Å [CaF₆ octahedron]", "Hg": "6 F (4 at 2.28 and 2 at 2.32 Å) [HgF₆ octahedron]", "F1": "2 Hg at 2.28 Å (180° apart) and 4 Cs at 3.23 Å", "F2": "1 Ca at 2.25 Å, 1 Hg at 2.32 Å and 4 Cs at 3.23 Å"}, "shortest_distances_of_other_pairs_Å": {"Cs–Ca": 3.96, "Cs–Hg": 3.96}, "lowest_mixture_of_other_formulas": [{"formula": "Cs3CaHg2F9", "space_group": "P-3m1", "share_of_atoms": 0.75, "formation_energy_eV_per_atom": -2.715, "structure_is_from": "Alexandria"}, {"formula": "CsHgF3", "space_group": "Pm-3m", "share_of_atoms": 0.25, "formation_energy_eV_per_atom": -2.203, "structure_is_from": "the Materials Project"}], "energy_above_that_mixture_meV_per_atom": 0}, "notes_on_the_results": {"notes": ["Through its 6 F, Ca shares corners with 6 Hg. Through its 6 F, Hg shares corners with 2 Ca and 4 Hg (Hg–F–Hg 180°). That count leaves out Cs.", "The relaxed crystal is itself among the listed phases, one from Alexandria.", "No moments survive from a start with parallel spins.", "Whether the band gap is direct is left open, since the calculated cell is nearly 4 copies of a smaller one, whose bands it folds together."]}, "run_times": {"relaxation_and_ground_state": ["The learned potential PET-MAD, first guess at the structure, which DFT may not use (20 atoms): 14 s on 4 vCPUs (AMD EPYC).", "r²SCAN single point, 3 runs (20 atoms): from 9 s (3×3×3 k-mesh) to 22 s (3×3×3 k-mesh, spin-polarised) on 4 vCPUs (Intel Xeon), summing to 45 s.", "r²SCAN relaxation (20 atoms, 3×3×3 k-mesh, 2 steps): 8 s on 4 vCPUs (Intel Xeon).", "r²SCAN single point with band energies, 2 runs (20 atoms, 3×3×3 k-mesh): 12 s (bands at 2 k-points) and 19 s (bands at 19 k-points) on 4 vCPUs (Intel Xeon).", "r²SCAN+SOC single point with band energies, 2 runs (20 atoms, 3×3×3 k-mesh): 13 s (bands at 7 k-points) and 23 s (with a search for the band edges over many further k-points) on 16 vCPUs (Intel Xeon).", "Together these used 16 vCPU-minutes."]}}